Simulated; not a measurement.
{"formula": "La3ZnAlS7", "space_group": "P6_3", "property": "point defect", "of": {"defect": "Mg on Al's site"}, "method": {"name": "HSE06 supercell at one k-point, with the atoms held where r²SCAN left them after a search in PBEsol, and corrected for its size", "program": "VASP 6.6.1, with our DFT code for the band gap and the permittivities, and pydefect 0.10.1 for the correction", "known_error": "Only two deep acceptors' levels were checked, which were 0.06 and 0.13 eV deeper than measured; it binds localised holes less deeply than our study in r²SCAN, by up to 2 eV in the widest gaps."}, "notes": ["Charges from +1 to −1 were calculated, in a supercell of 48 atoms whose images lie 10.3 Å apart. There, at one mean-value k-point, away from Γ, VASP relaxed ten defect structures with PBEsol, and then, with r²SCAN, the best at each charge that the defect held. A relaxation stops, often at its first step in the second functional, once it is predicted to gain under 4 meV more in the first or 8 meV in the second, and that gain is counted. One that runs out of steps may have up to 50 meV left. The size correction (after Kumagai and Oba) uses a static permittivity of 14.9 to 16.4 by axis.", "This Mg has no valence electron left to give once the defect's charge is −1, so at +1 the further holes are on the host's atoms. Only the nearest neighbours are listed, so longer bonds may be left out.", "The remaining notes are on the crystal's structure and ground state.", "The gap in r²SCAN is typically 20 to 30% too narrow, by our tests."], "caution": "Some of these results are doubtful; see the notes after them.", "structure": {"cell": {"a": 10.277, "c": 6.118}, "sites": [["La", "6c", 0.1377, 0.3752, 0], ["Zn", "2a", 0, 0, 0.0635], ["Al", "2b", "1/3", "2/3", 0.4189], ["S", "2b", "1/3", "2/3", 0.7827], ["S", "6c", 0.0927, 0.2486, 0.5334], ["S", "6c", 0.1037, 0.5831, 0.2723]], "relaxed_in": "r²SCAN", "starting_structure": "a calculated one from the Materials Project"}, "values": {"host_band_gap_eV": 3.31, "stable_charges": [1, -1], "transition_levels": [{"charges": "+1/-1", "above_valence_band_eV": 0.56, "below_conduction_band_eV": 2.75}]}, "ground_state": {"method": "r²SCAN", "program": "our DFT code", "energy_above_hull_meV_per_atom": 7, "magnetic_order": "none"}, "notes_on_the_results": {"notes": ["VASP then ran HSE06 on three of the defect's structures and on the perfect cell, with the atoms held. Those are the states that were stable in r²SCAN or might become so, and the hybrid hasn't tested any other charge. The valence-band top is the perfect cell's highest level, moved by r²SCAN's step from its k-point to the true top, and the gap of 3.3 eV is HSE06's by our DFT code.", "As the Fermi level rises through the gap, the defect's charge goes from +1 to −1. (+1/−1) lies 0.56 eV above the valence-band top and 2.75 eV below the conduction-band bottom. It takes more than one electron at once (negative U), and there the charge 0 lies 0.30 eV higher.", "Counting from the valence-band top, the study from r²SCAN's energies, in the same gap, has (+1/0) at 0.46 eV; (0/−1) at 0.49 eV. That study's energy at a charge of 0 isn't plain r²SCAN's, whose self-interaction tends to spread a carrier. The trapped hole's energy is taken from its orbital, as calculated in the same structure without that carrier.", "At a charge of −1, it has 4 S at 2.35 to 2.42 Å, where Al had 4 S at 2.23 to 2.25 Å. At a charge of +1, it has 4 S at 2.35 to 2.60 Å, where Al had 4 S at 2.23 to 2.25 Å (of which 1 S is now 3.07 Å away), and lies 1.1 Å off the site, and one S atom has moved 1.2 Å off its site, and two S have formed a bond of 2.10 Å.", "With self-interaction taken out, the study in r²SCAN traps a hole 0.49 eV from the valence-band top, at a charge of 0. Methods can differ by half an eV or more on such a carrier, even on one structure.", "Much of the conduction-band bottom lies on La, whose 4f levels r²SCAN misplaces, so the defect's levels are less sure than usual.", "HSE06 often makes so wide a gap too narrow, by a few tenths of an eV or, in the widest, by over 2 eV, so levels may lie further from one edge or both than is given, and one just inside the true gap may be missed.", "The remaining notes are on the crystal's structure and ground state.", "The crystal's relaxation moved far from the starting structure."]}, "run_times": {"this_property": ["Our DFT code, r²SCAN single point (24 atoms, 36 k-points): 20 s on 4 vCPUs (AMD EPYC).", "Our DFT code, HSE06 single point with band energies (24 atoms, 36 k-points, bands at 4 k-points): 4.5 min on 32 vCPUs (AMD EPYC).", "Our DFT code, r²SCAN single point with band energies (24 atoms, 45 k-points, bands at 4 k-points): 27 s on 4 vCPUs (AMD EPYC).", "Our DFT code, r²SCAN DFPT Γ-point phonons, permittivity and Born charges with their ground state (24 atoms, 45 k-points, further k-points of its own for the field's response): 2.3 min on 16 vCPUs (AMD EPYC).", "pydefect, finite-size charge corrections, 18 runs: 2 to 5 s each on 4 vCPUs, summing to 60 s.", "Its runs, timed or not, include those on the perfect crystal, and the semilocal search for the defect's structures."]}}